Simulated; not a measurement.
{"formula": "TiAl", "space_group": "P4/mmm", "property": "relaxed structure and ground state", "method": {"name": "r²SCAN", "program": "dft", "in_general": "The crystal is relaxed with density functional theory in a plane-wave PAW code, using r²SCAN, a meta-GGA functional, with spin. DFT starts from a learned potential's guess (PET-MAD or PET-OMat) where that lies near the starting structure, and from the starting structure too where the guess goes far. A few collinear magnetic orders are tried wherever a moment survives, and the relaxation keeps the starting symmetry unless such an order lowers it. All this is at 0 K, for perfectly ordered crystals, without zero-point energy, spin–orbit coupling, a Hubbard U or long-range dispersion forces."}, "structure": {"cell": {"a": 2.81, "c": 4.075}, "sites": [["Ti", "1a", 0, 0, 0], ["Al", "1d", 0.5, 0.5, 0.5]], "relaxed_in": "r²SCAN", "starting_structure": "a calculated one from the Materials Project", "before_relaxation": {"space_group": "P4/mmm", "cell": {"a": 2.811, "c": 4.066}, "sites": [["Ti", "1a", 0, 0, 0], ["Al", "1d", 0.5, 0.5, 0.5]]}}, "values": {"volume_Å3_per_atom": 16.09, "density_g_per_cm3": 3.86, "formation_energy_eV_per_atom": -0.445, "cohesive_energy_eV_per_atom": 4.58, "band_gap_eV": 0.0, "magnetic_order": "antiferromagnetic", "net_spin_moment_μB_per_formula_unit": 0.0, "largest_atomic_spin_moment_μB": 0.36}, "notes_on_the_results": {"notes": ["Relaxed TiAl: space group P4/mmm, 2 atoms in the primitive cell, 16.09 Å³ per atom, 3.86 g/cm³", "Neighbours: Ti has 4 Ti at 2.81 Å and 8 Al at 2.85 Å [cuboctahedron]. Al has 4 Al at 2.81 Å and 8 Ti at 2.85 Å [cuboctahedron].", "Formation energy: −0.445 eV per atom, from ω-Ti (space group P6/mmm, lower in r²SCAN than its usual form) and fcc Al (space group Fm-3m).", "Magnetism: undecided, since the lowest states are too close to rank with confidence. The results here are for one of them, which is antiferromagnetic, with no net moment. Spins are opposed in all of the Ti–Ti pairs at 2.81 Å and in none at 3.97 Å. The spins form alternating (111) layers, 1.8 Å apart. The moments within atomic spheres, whose radii are about 0.4 of each atom's shortest bond and so grow with it, are Ti ±0.36 μB. A first search missed these moments, which only some starts reach. DFT often gives such a metal moments that the real one lacks, so these may not be real.", "This is the lowest state found from nine collinear starts. On the structure relaxed from parallel spins, rougher runs with fewer k-points give the states these energies in meV per Ti, by the share of Ti–Ti pairs that are opposed: this order (all at 2.81 Å), −1.4; no moments, 0. With each relaxed and with the full k-points, this state lies 1.1 meV per Ti below the state without moments.", "Band gap (r²SCAN): none, so it is a metal. The density of states at the Fermi level, averaged over about 0.1 eV, is 0.76 per eV per atom."]}, "run_times": {"this_calculation": ["r²SCAN single point, 12 runs: from 1 s (2 atoms, 1,694 k-points, light settings) to 39 s (4 atoms, 864 k-points, spin-polarised, light settings) on 4 vCPUs (Intel Xeon), summing to 2.4 min.", "r²SCAN relaxation, 6 runs (2 atoms): from 15 s (6,400 k-points, 4 steps) to 50 s (2,700 k-points, spin-polarised, 5 steps) on 4 vCPUs, summing to 3.0 min.", "r²SCAN relaxation (4 atoms, 3,200 k-points, spin-polarised, 5 steps): 82 s on 16 vCPUs (Intel Xeon).", "r²SCAN single point with band energies (4 atoms, 3,200 k-points, bands at 278 k-points, spin-polarised): 9 s on 16 vCPUs (Intel Xeon).", "Together these used 46 vCPU-minutes."]}}